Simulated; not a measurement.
{"formula": "GeV4S8", "space_group": "F-43m", "property": "a calculation that gave no result", "of": {"calculation": "the phonons' Boltzmann equation", "settings": {"functional": "r2SCAN", "temperature": 300, "grain": 100}}, "method": {"name": "the phonons' Boltzmann equation, for the crystal as relaxed in r²SCAN", "program": "dft"}, "notes": ["The remaining notes are on the crystal's structure and ground state.", "r²SCAN can choose the wrong magnetic order, or give one to a crystal that really has none."], "caution": "The crystal's structure or ground state is in some doubt; see the notes after the results.", "structure": {"cell": {"a": 9.794}, "sites": [["Ge", "4a", 0, 0, 0], ["V", "16e", 0.3925, 0.3925, 0.3925], ["S", "16e", 0.134, 0.134, 0.134], ["S", "16e", 0.626, 0.626, 0.626]], "relaxed_in": "r²SCAN", "starting_structure": "a calculated one from the Materials Project"}, "ground_state": {"method": "r²SCAN", "program": "dft", "energy_above_hull_meV_per_atom": 4, "magnetic_order": "antiferromagnetic", "kind_of_order_is_decided_in_this_method": false}, "notes_on_the_results": {"notes": ["The conductivity isn't settled, since in 4 of the 15 pairs of displaced supercells the electrons settled with other magnetic moments than the crystal's at rest.", "The remaining notes are on the crystal's structure and ground state.", "The magnetic order is undecided, since the states that were compared may fill their orbitals differently.", "In its magnetic order, a distortion strains the crystal by up to 0.9% and shifts atoms by up to 0.03 Å, which is averaged out in the structure that is given.", "Calculated moments can open a gap as narrow as this crystal's in one that is really a metal, as r²SCAN's do in TaSe₂, though a real gap may also be wider."]}, "run_times": {"this_calculation": ["Drawing of randomly displaced supercells: 1 s on 4 vCPUs (Intel Xeon).", "r²SCAN single point, 32 runs (spin-polarised): from 1.9 min (78 atoms, 12 k-points) to 11 min (130 atoms, 12 k-points) on 16 vCPUs (AMD EPYC), summing to 2.6 h.", "r²SCAN single point, 2 runs (130 atoms, 20 k-points, spin-polarised): 5.4 to 5.9 min each on 32 vCPUs (AMD EPYC).", "Together these used 48 vCPU-hours."]}}